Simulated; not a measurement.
{"step": "SiI2* → SiI* + I*", "covered_by": "Si*, 24 in the cell, or 17.6 a nm²", "face": "C54-TiSi₂(111)", "about": "Part of a network of reactions for the thermal atomic layer deposition of TiSi2 on itself. The slab was cut from the crystal at rev-vdW-DF2's lattice (a = 4.805, b = 8.267, c = 8.541 Å), and is 6.9 Å thick, with its lowest 42% of atoms held and Si outermost. In rev-vdW-DF2 it had the lowest surface energy of 26 endings of 9 low-index faces that aren't polar, each in its smallest cell, at chemical potentials midway between those of the film's equilibria with its two neighbouring solids. In rev-vdW-DF2's tests of this slab with Cl, CO and an adatom, a finer k-mesh than the energies' moved an energy of adsorption by up to 0.01 eV (1.1%), a wider cell (where the site was the same) by 0.006 eV (0.5%), and more held layers by 0.04 eV (3.5%), where the percentages are of those energies' mean size. The film is taken to be this form of the crystal, though it may grow in another, or be amorphous.", "method": "Plane-wave PAW DFT in our DFT code. rev-vdW-DF2 made the structures and vibrations, from starts that learned potentials proposed, and r²SCAN+rVV10, optB88-vdW and RPBE are single points on those structures. optB88-vdW is close kin to rev-vdW-DF2, so their agreement shows little. RPBE has no dispersion, so it binds large fragments too weakly, to the slab and to each other. A star marks what is adsorbed. Energies are electronic, with no zero-point energy unless they say so. PET-MAD ran with D3 dispersion. The slab is Ti24Si48, with its lowest 30 atoms held, in a cell of 1.36 nm² by 25 Å, with a dipole correction. Its k-mesh is 2×2 shifted for structures and 3×3 for energies, which are extrapolated from a Gaussian smearing of 0.2 eV. Each energy had a search for lower electronic states. rev-vdW-DF2's also tested for a magnet, and the other methods have spin only where it found one. In a bond or a structure the slab's atoms are marked (s) and the layer's (l), and z is from the slab's highest atom under the layer alone. Atoms count as bonded within 1.22 times the sum of their covalent radii plus 0.1 Å, and hollows of different stacking aren't told apart. Wavenumbers are with the slab held still, so by the reduced mass the stretch of a bond to one of its atoms is too low, by up to about half where that atom is much the lighter. The layer is held still too, so the stretch of a heavy atom's bond to one of its light atoms can be several times too low. The layer serves as the surface. Its atoms stay near their places in the lowest arrangement found in which all touch the slab, and none of the slab's moves by over about 1.8 Å. Each energy is taken against that layer alone. Whatever the equation names is added to the whole layer. Whether such a layer would form, or last at a process's temperature, isn't tested here. Each reactant and product is at its lowest found, in a cell of its own with the whole layer.", "the_layer_alone_in_rev-vdW-DF2": {"copies_by_their_bonds": {"Si to 1 Si": 9, "Si to 2 Si and 1 Ti": 6, "Si to 4 Si and 2 Ti": 3, "Si to 3 Si and 2 Ti": 2, "Si to 2 Si": 1, "Si to 2 Si and 2 Ti": 1, "Si to 3 Si and 1 Ti": 1, "Si to 1 Si and 1 Ti": 1}, "contacts_of_bonding_length_between_copies": {"Si–Si": 41}, "it_rebuilds_the_face": "It moves atoms of the slab by up to about 1.1 Å."}, "search": "The learned potential PET-MAD began 18 scans and 40 guesses with the bonds half made, and refined the lowest. Another search began from a low pose of SiI2* that DFT had relaxed. DFT tried only the lowest few paths, and a lower one may exist. Moves between sites are taken to be faster than the step.", "known_errors": ["Against 15 barriers of small molecules on Ru, Rh, Ir and NiAl, derived from measurements (three are those of functionals that match molecular beams, one of them RPBE), the mean absolute error was 0.41 eV (46% of the mean size) in rev-vdW-DF2, 0.50 (55%) in r²SCAN+rVV10, 0.35 (39%) in optB88-vdW and 0.16 (18%) in RPBE. On average rev-vdW-DF2 put the 7 from the gas 0.56 eV (77%) too low, the 5 splittings on the surface 0.29 eV (31%) too low and the 3 recombinations 0.28 eV (22%) too high. In rev-vdW-DF2, 29 differences between them of over 0.2 eV (0.87 on average) were 58% off, and 86% had the right sign. So rev-vdW-DF2 missed our pass mark (0.2 eV and 25%, with differences under 50% off and 85% right in sign). RPBE met it. Trends between faces are barely tested. No measured case had a halogen, a precursor or a large ligand, or was on Mo or a silicide.", "That check is of clean faces. Among spectators only two values were checked, water's binding among O on Ru and CO's barrier to burning among O on Rh (with 0.44 of a layer, against the measured 0.5), and the mean absolute error was 0.18 eV (20% of the mean size) in rev-vdW-DF2, 0.33 (37%) in r²SCAN+rVV10, 0.18 (21%) in optB88-vdW and 0.27 (30%) in RPBE. These are too few for a pass.", "A lower arrangement may exist. A fragment that is no step's reactant has seldom had such a start.", "Of 161 random states and tops on covered faces, a search twice as long from another seed found one lower by over 0.1 eV for 29 (18%), by 1.12 eV at most, and only a higher one for 25. It found one for 1 of the 2 that had none.", "In 14 random cases with no spin in the narrower cells, VASP's r²SCAN+rVV10 gave the saddles' heights over their two ends within 0.008 eV of this program's on average (1.0% of their mean size), and 0.04 eV at worst."], "outcome": "The top is a saddle that was converged on DFT's forces, with a negative curvature along its mode. DFT relaxations from its two sides gave the structures before and after it. Those could stop at 0.05 eV/Å, so either may be a shelf and no true minimum.", "top_above_the_reactants_eV": {"covered": {"rev-vdW-DF2": 0.5, "r²SCAN+rVV10": 0.58, "optB88-vdW": 0.65, "RPBE": 0.71, "range": "0.21 eV, 34% of their mean size (0.15 eV without RPBE)"}}, "top_above_the_free_molecule_eV": {"covered": {"rev-vdW-DF2": -2.63, "r²SCAN+rVV10": -2.74, "optB88-vdW": -2.68, "RPBE": -1.57, "range": "1.17 eV, 49% of their mean size (0.11 eV without RPBE)", "signs": "agree"}, "clean": {"rev-vdW-DF2": -1.81, "r²SCAN+rVV10": -1.98, "optB88-vdW": -1.78, "RPBE": -1.0}}, "top_above_the_products_eV": {"covered": {"rev-vdW-DF2": 1.01, "r²SCAN+rVV10": 1.02, "optB88-vdW": 1.25, "RPBE": 0.97, "range": "0.28 eV, 26% of their mean size (0.24 eV without RPBE)"}, "clean": {"rev-vdW-DF2": 0.57, "r²SCAN+rVV10": 0.58, "optB88-vdW": 0.45, "RPBE": 0.43}}, "reaction_energy_eV": {"covered": {"r²SCAN+rVV10": -0.45, "optB88-vdW": -0.59, "RPBE": -0.26, "signs": "agree"}}, "rise_of_the_top_from_the_clean_face_eV": {"rev-vdW-DF2": -0.82, "r²SCAN+rVV10": -0.76, "optB88-vdW": -0.9, "RPBE": -0.58, "range": "0.32 eV, 42% of their mean size (0.14 eV without RPBE)", "signs": "agree"}, "rates": {"about": "By transition-state theory, at kT/h over the highest in free energy of the top and the two sides, with no tunnelling, diffusion or count of equivalent paths. Where two fragments meet, a constant is per site, and is to be multiplied by both coverages. The adsorbate's atoms vibrate harmonically on a rigid slab, with imaginary modes and those under 50 cm⁻¹ raised to that, which understates the entropy of what is loosely bound. They leave out the layer's own vibrations and the entropy of its arrangements.", "°C": [200, 300, 400], "forward": {"rev-vdW-DF2_zero_point_change_to_the_top_eV": -0.02, "rev-vdW-DF2_prefactor_over_the_top_at_300_°C_per_s": "6.3e+12", "log10_rate_constant_per_s": {"rev-vdW-DF2": [7.6, 8.5, 9.2], "r²SCAN+rVV10": [6.8, 7.9, 8.7], "optB88-vdW": [6.0, 7.2, 8.1], "RPBE": [5.5, 6.8, 7.7], "range": [2.1, 1.7, 1.5], "range_without_RPBE": [1.6, 1.3, 1.1]}}, "backward": {"rev-vdW-DF2_zero_point_change_to_the_top_eV": -0.02, "rev-vdW-DF2_prefactor_over_the_top_at_300_°C_per_s": "1.0e+13", "log10_rate_constant_per_s": {"rev-vdW-DF2": [2.4, 4.3, 5.6], "r²SCAN+rVV10": [2.3, 4.2, 5.5], "optB88-vdW": [-0.1, 2.2, 3.9], "RPBE": [2.9, 4.7, 5.9], "range": [3.0, 2.5, 2.0], "range_without_RPBE": [2.5, 2.1, 1.7]}}, "from_the_gas": {"about": "Of an ideal gas that is trapped at every collision, and then either leaves or takes this step, on 15 sites a nm².", "collisions_per_site_and_s_at_10_Pa": [4800.0, 4400.0, 4000.0], "log10_chance_per_collision": {"rev-vdW-DF2": [0.0, 0.0, 0.0], "r²SCAN+rVV10": [0.0, 0.0, 0.0], "optB88-vdW": [0.0, 0.0, 0.0], "RPBE": [0.0, 0.0, 0.0], "range": [0.0, 0.0, 0.0], "range_without_RPBE": [0.0, 0.0, 0.0]}}}, "in_rev-vdW-DF2": {"apart": {"SiI2*": "Si to 2 Si", "I*": "I to 1 Si", "SiI*": "Si to 3 Si"}, "along_the_path": {"before": {"eV_against_the_top_on_the_structures_mesh": -0.51, "parting_Si2–I3_Å": 2.5, "bonded": "Si to 2 Si"}, "top": {"eV_against_the_top_on_the_structures_mesh": 0.0, "parting_Si2–I3_Å": 3.25, "bonded": "Si to 2 Si; I to 1 Si"}, "after": {"eV_against_the_top_on_the_structures_mesh": -0.2, "parting_Si2–I3_Å": 4.22, "bonded": "Si to 4 Si; I to 1 Si"}}, "at_the_top": {"bonds_to_the_slab_Å": {"Si2–Si(l)": [2.38, 2.4], "I3–Si(l)": [2.74]}, "own_bonds_Å": {"I1–Si2": 2.49}, "bader_charge_e": -0.42, "bader_charges_e": {"I1": -0.43, "Si2": 0.39, "I3": -0.38}, "work_function_eV": {"the_layer_alone": 4.53, "with_it": 4.77}, "wavenumbers_cm-1": "114i 25 30 39 51 79 91 324 348", "structure_Å": "I1 0.00 0.00 5.13; Si2 0.45 1.18 2.97; I3 -0.24 4.23 3.85; Si(l) 2.67 1.61 2.27; Si(l) -1.52 1.66 1.69; Si(l) 0.81 5.43 1.62"}}, "doubts": ["Some of these results are doubtful; see the notes after them."], "notes_on_the_results": {"doubts": ["SiI2* moves distant atoms of the slab or the layer by up to 1.53 Å, so its energy may include a change of the face itself.", "I* moves an atom of the slab or the layer by 1.13 Å, so it doesn't simply lie on the face as that was cut.", "SiI* moves distant atoms of the slab or the layer by up to 1.54 Å, so its energy may include a change of the face itself.", "The top moves distant atoms of the slab or the layer by up to 1.5 Å, so its energy may include a change of the face itself."]}, "run_times": ["a search for a fragment's layers with the learned potential PET-MAD (102 atoms): 2,171 s on 16 vCPUs (AMD EPYC).", "anneals by molecular dynamics, and relaxations with a learned potential, and not DFT (96 atoms): 147 s on one shared H100.", "relaxations with a learned potential, and not DFT (96 atoms): 1 s on one shared H100.", "rev-vdW-DF2 relaxation of a slab in our DFT code, 5 runs (96 atoms): 87 to 172 s each on 16 vCPUs (AMD EPYC).", "rev-vdW-DF2 single point on a slab in our DFT code, with a search for lower electronic states, 4 runs (96 to 99 atoms): 23 to 908 s each on 16 vCPUs (AMD EPYC, Intel Xeon).", "a search for a fragment's poses with the learned potential PET-MAD (99 atoms): 753 s on 16 vCPUs (Intel Xeon).", "a search for a step's saddles with the learned potential PET-MAD, 2 runs (99 atoms): 1,193 to 1,202 s each on 16 vCPUs (AMD EPYC, Intel Xeon).", "rev-vdW-DF2 search for a saddle and its ends in our DFT code, with the learned potential PET-MAD choosing the steps, 2 runs (99 atoms): 1,068 to 2,242 s each on 16 vCPUs (AMD EPYC, Intel Xeon).", "r²SCAN+rVV10 single point on a slab in our DFT code, with a search for lower electronic states, 2 runs (96 to 99 atoms): 120 to 205 s each on 16 vCPUs (AMD EPYC).", "optB88-vdW single point on a slab in our DFT code, with a search for lower electronic states, 2 runs (96 to 99 atoms): 42 to 63 s each on 16 vCPUs (AMD EPYC).", "RPBE single point on a slab in our DFT code, with a search for lower electronic states, 2 runs (96 to 99 atoms): 35 to 56 s each on 16 vCPUs (AMD EPYC).", "rev-vdW-DF2 force constants of an adsorbate by finite differences in our DFT code (99 atoms): 204 s on 16 vCPUs (AMD EPYC)."]}